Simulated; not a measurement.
{"formula": "Sc3FeRu4", "space_group": "P4/mmm", "property": "relaxed structure and formation energy", "method": {"name": "r²SCAN", "program": "dft", "known_error": "On magnetic metals in our tests, it missed measured formation enthalpies by 0.08 eV per atom and volumes by 2% on average. Its competing phases and elements may have used any of our builds. Put on one zero, their energies agreed within 0.13 meV per atom in nine of ten, but about one magnetic run in fifty ended in another state."}, "notes": ["A learned potential took the relaxation's first steps, and DFT finished it. No distortion of lower symmetry was looked for, except any that an order of spins or orbitals brings, so the crystal may be unstable against one.", "The hull is built from a list of measured and predicted phases of these elements, in the same method. Most of those were relaxed by a learned potential and then loosely by DFT, which in a few left the potential's cell as it was.", "In our tests the cohesive energies of 22 transition metals missed by 0.4 eV per atom on average, and a compound carries its elements' errors in proportion.", "The states at the Fermi level are averaged over about 0.1 eV.", "A label such as Sc1 counts that element's sites, in the structure's order.", "The formation energy is relative to hcp Sc (ferromagnetic in r²SCAN, unlike the real metal; the moments lower that metal by about 40 meV per Sc atom), ferromagnetic bcc Fe and hcp Ru.", "Our list of phases has no other structure of this formula, so none was compared.", "r²SCAN puts the magnetic metals Cr, Fe and Co too low in energy beside many of their compounds, so one that has been made can seem unstable, most of all where that element is among its competing phases. In our tests, the formation energies of CoSb, Co₂P, Zr₂Co, HfCo₂, FeGe, FeSi and Cr₃Si lay about 0.1 to 0.2 eV per atom above measured ones, but those of Pt's alloys with Cr or Fe (CrPt₃, FePt, FePt₃ and Fe₃Pt) lay about as far below.", "A non-collinear magnetic order, of which none was calculated, may be lower.", "r²SCAN can give a metal moments that are too large, or that the real one lacks, and can choose the wrong order."], "caution": "Some of these results are doubtful; see the notes after them.", "structure": {"cell": {"a": 3.141, "c": 12.55}, "sites": [["Sc", "1a", 0, 0, 0], ["Sc", "2g", 0, 0, 0.256], ["Fe", "1b", 0, 0, 0.5], ["Ru", "2h", 0.5, 0.5, 0.1291], ["Ru", "2h", 0.5, 0.5, 0.3898]], "relaxed_in": "r²SCAN", "before_relaxation": {"source": "a calculated one from the Alexandria database", "space_group": "P4/mmm", "cell": {"a": 3.151, "c": 12.678}, "sites": [["Sc", "1a", 0, 0, 0], ["Sc", "2g", 0, 0, 0.2552], ["Fe", "1b", 0, 0, 0.5], ["Ru", "2h", 0.5, 0.5, 0.13], ["Ru", "2h", 0.5, 0.5, 0.391]]}}, "values": {"formation_energy_eV_per_atom": -0.378, "energy_above_hull_meV_per_atom": 53, "cohesive_energy_eV_per_atom": 5.62, "band_gap_eV": 0.0, "states_at_fermi_level_per_eV_per_atom": 0.73, "unenhanced_sommerfeld_coefficient_mJ_per_K2_per_mol_of_atoms": 1.73, "density_g_per_cm3": 7.98, "volume_Å3_per_atom": 15.47, "magnetic_order": "antiferromagnetic", "kind_of_order_is_decided_in_this_method": true, "net_moment_μB_per_formula_unit": 0.0, "dimensions_of_bonding": 3, "is_polar": false, "nearest_neighbours_Å": {"Fe–Ru": 2.62, "Sc–Ru": 2.73}, "neighbours": {"Sc1": "8 Ru at 2.75 Å and 6 Sc (4 at 3.14 and 2 at 3.21 Å)", "Sc2": "8 Ru (4 at 2.73 and 4 at 2.78 Å), 1 Fe at 3.06 Å and 5 Sc (4 at 3.14 and 1 at 3.21 Å)", "Fe": "8 Ru at 2.62 Å and 2 Sc at 3.06 Å", "Ru1": "8 Sc (4 at 2.73 and 4 at 2.75 Å) and 4 Ru at 3.14 Å", "Ru2": "4 Fe at 2.62 Å, 5 Ru (1 at 2.76 and 4 at 3.14 Å) and 4 Sc at 2.78 Å"}, "shortest_distances_of_other_pairs_Å": {"Fe–Fe": 3.14}, "lowest_mixture_of_other_formulas": [{"formula": "ScRu", "space_group": "Pm-3m", "share_of_atoms": 0.5, "formation_energy_eV_per_atom": -0.559, "structure_is_from": "the Materials Project"}, {"formula": "ScRu2", "space_group": "P6_3/mmc", "share_of_atoms": 0.375, "formation_energy_eV_per_atom": -0.404, "structure_is_from": "the Materials Project"}, {"formula": "Fe", "share_of_atoms": 0.125}], "energy_above_that_mixture_meV_per_atom": 53}, "notes_on_the_results": {"notes": ["In its magnetic order, a distortion shifts atoms by up to 0.03 Å, which is averaged out in the structure that is given."]}, "run_times": {"relaxation_and_ground_state": ["The learned potential PET-OMat, first guess at the structure, which DFT may not use (8 atoms): 9 s on 4 vCPUs (AMD EPYC).", "r²SCAN single point, 7 runs (8 atoms): from 8 s (392 k-points, light settings) to 32 s (726 k-points, spin-polarised) on 4 vCPUs, summing to 1.8 min.", "r²SCAN single point, 11 runs (spin-polarised): from 12 s (16 atoms, 196 k-points, light settings) to 72 s (32 atoms, 168 k-points) on 16 vCPUs (AMD EPYC), summing to 5.3 min.", "r²SCAN relaxation, 3 runs (spin-polarised): from 12 s (8 atoms, 288 k-points, 5 steps) to 62 s (32 atoms, 72 k-points, 5 steps) on 16 vCPUs (AMD EPYC), summing to 88 s.", "r²SCAN single point with band energies (32 atoms, 168 k-points, bands at 105 k-points, spin-polarised): 2.4 min on 16 vCPUs (AMD EPYC).", "Together these used 2.6 vCPU-hours."]}}